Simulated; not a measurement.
{"formula": "CaMgIn2", "space_group": "Pnma", "property": "electric field gradients and quadrupole couplings", "method": {"name": "r²SCAN", "program": "dft", "known_error": "In our tests on 74 crystals, 83 quadrupole couplings of various elements lay typically 10% from the measured ones, and within 25% four times in five, though small ones can be far off."}, "notes": ["The gradients are for atoms at rest. Vzz is the tensor's principal value of largest size. A coupling is the size of eQVzz/h, for the isotope's tabulated quadrupole moment Q (Stone, IAEA, INDC(NDS)-0833, 2021). A site's number counts its element's sites in the structure's order.", "Spin–orbit coupling is left out, which can move the gradients at and beside In. In our tests it moved some heavy elements' by next to nothing, and Bi's in Bi₂Se₃ by over half."], "caution": "Some of these results are doubtful; see the notes after them.", "structure": {"cell": {"a": 7.722, "b": 4.75, "c": 11.337}, "sites": [["Ca", "4c", 0.2149, 0.25, 0.1769], ["Mg", "4c", 0.4515, 0.25, 0.9053], ["In", "4c", 0.0699, 0.25, 0.8423], ["In", "4c", 0.2878, 0.25, 0.4675]], "relaxed_in": "r²SCAN", "starting_structure": "a calculated one from the Alexandria database"}, "values": {"sites": {"Ca": {"Vzz_1e21_V_per_m2": 0.77, "asymmetry": 0.64, "isotope": "43Ca", "quadrupole_coupling_size_MHz": 0.758, "highest_NQR_line_MHz": 0.155}, "Mg": {"Vzz_1e21_V_per_m2": 0.53, "asymmetry": 0.13, "isotope": "25Mg", "quadrupole_coupling_size_MHz": 2.56, "highest_NQR_line_MHz": 0.765}, "In1": {"Vzz_1e21_V_per_m2": 4.15, "asymmetry": 0.54, "Vzz_axis": "at 82° to its shortest bond (to Mg)", "isotope": "115In", "quadrupole_coupling_size_MHz": 77.5, "highest_NQR_line_MHz": 12.6}, "In2": {"Vzz_1e21_V_per_m2": 4.25, "asymmetry": 0.6, "Vzz_axis": "at 44° to its shortest bond (to Mg)", "isotope": "115In", "quadrupole_coupling_size_MHz": 79.3, "highest_NQR_line_MHz": 12.8}}}, "ground_state": {"method": "r²SCAN", "program": "dft", "energy_above_hull_meV_per_atom": 27, "magnetic_order": "none"}, "notes_on_the_results": {"notes": ["By Löwdin's projections, In1's p orbital along the axis of Vzz holds 0.80 electrons, and the two across it 0.88 each on average; In2's p orbital along the axis of Vzz holds 0.93 electrons, and the two across it 0.90 each on average. These counts move charge from anions to cations, so they compare only between sites with like neighbours, and to about 0.03 electron. In our tests an imbalance of under 0.2 electron followed the gradient poorly.", "At Ca and Mg, a coarser mesh of k-points may change the gradient by up to a quarter, or by 0.04 × 10²¹ V/m² where it is small."]}, "run_times": {"this_property": ["r²SCAN single point with electric field gradients, 2 runs (16 atoms): 12 s (432 k-points) and 14 s (240 k-points) on 16 vCPUs (AMD EPYC).", "r²SCAN single point (16 atoms, 240 k-points): 20 s on 16 vCPUs (AMD EPYC).", "Together these used 12 vCPU-minutes."]}}